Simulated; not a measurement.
{"formula": "C14H11AgN6O3", "space_group": "P-1", "property": "relaxed structure and formation energy", "method": {"name": "r²SCAN+rVV10", "program": "dft", "known_error": "On molecular and organic crystals with hydrogen in our tests, none with a Hubbard U, it put 14 formation energies 0.1 eV per atom below their measured enthalpies, and made volumes 5% too small, on average. Its competing phases and elements may have used any of our builds. Put on one zero, their energies agreed within 0.13 meV per atom in nine of ten, but about one magnetic run in fifty ended in another state."}, "notes": ["The hull is built from a list of measured and predicted phases of these elements, in the same method. Most of those were relaxed by a learned potential and then loosely by DFT, which in a few left the potential's cell as it was.", "In our tests the cohesive energies of 22 transition metals missed by 0.4 eV per atom on average, and a compound carries its elements' errors in proportion.", "The formation energy leaves out zero-point energy, which matters with so much hydrogen, and in our tests those of compounds rich in N–H bonds lay 0.06 to 0.19 eV per atom below their measured enthalpies.", "The cohesive energy is relative to free atoms, and not to free molecules.", "An organic compound can lie far above the hull and still keep, since its bonds change only over high barriers.", "The groups are judged by their atoms' distances, and leave out bonds to metals.", "A label such as C1 counts that element's sites, in the structure's order.", "The formation energy is relative to fcc Ag, graphite, O₂ molecules, N₂ molecules and H₂ molecules.", "Our list of phases has no other structure of this formula, so none was compared.", "r²SCAN+rVV10 puts Cu's and Ag's filled d levels too high, so such a compound's gap is typically 0.6 to 1.1 eV too narrow, and can close."], "values": {"formation_energy_eV_per_atom": -0.059, "energy_above_hull_meV_per_atom": 320, "cohesive_energy_eV_per_atom": 5.03, "band_gap_eV": 1.81, "gap_is_direct": true, "least_direct_gap_eV": 1.81, "density_g_per_cm3": 2.05, "volume_Å3_per_atom": 9.69, "magnetic_order": "none", "covalent_groups_of_non_metals_per_formula_unit": {"C14H11N5": 1, "NO3": 1}, "dimensions_of_bonding": 0, "is_polar": false, "nearest_neighbours_Å": {"N–H": 1.01, "C–H": 1.08, "O–N": 1.25, "C–N": 1.33, "Ag–N": 2.22}, "neighbours": {"Ag": "4 N at 2.22 to 2.62 Å and 1 O at 2.79 Å [1 more O at 3.08 Å]", "C1, C2, C4 and C6": "1 N at 1.33 to 1.35 Å and 2 C at 1.39 to 1.48 Å", "C3": "3 N at 1.34 Å", "C5, C9, C10, C11, C12, C13 and C14": "1 H at 1.08 Å and 2 C at 1.39 Å (C–C–C 116 to 119°)", "C7 and C8": "1 H at 1.08 to 1.09 Å, 1 N at 1.33 to 1.34 Å and 1 C at 1.39 Å (N–C–C 123°)", "O1": "1 N at 1.25 Å and 1 Ag at 2.79 Å (N–O–Ag 99°)", "O2 and O3": "1 N at 1.25 to 1.27 Å", "N1 and N2": "2 C at 1.33 to 1.34 Å (116 to 118° apart) and 1 Ag at 2.39 to 2.62 Å", "N3 and N4": "2 C at 1.33 to 1.35 Å (119° apart) and 1 Ag at 2.22 to 2.27 Å", "N5": "2 H at 1.01 and 1.02 Å (118° apart) and 1 C at 1.34 Å", "N6": "3 O (2 at 1.25 and 1 at 1.27 Å)", "H1, H2, H3, H4, H7, H8, H9, H10 and H11": "1 C at 1.08 to 1.09 Å", "H5": "1 N at 1.01 Å, facing 1 O at 1.96 Å (N–H···O 175°)", "H6": "1 N at 1.02 Å, facing 1 O at 2.04 Å (N–H···O 150°)"}, "shortest_distances_of_other_pairs_Å": {"Ag–C": 3.1}, "lowest_mixture_of_other_formulas": [{"formula": "NH4CH2O2N", "space_group": "Ibam", "share_of_atoms": 0.471, "formation_energy_eV_per_atom": -0.731, "structure_is_from": "the Materials Project"}, {"formula": "C", "share_of_atoms": 0.329}, {"formula": "C3H6N6", "space_group": "P2_1/c", "share_of_atoms": 0.143, "formation_energy_eV_per_atom": -0.23}, {"formula": "N2", "space_group": "P4_2/mnm", "share_of_atoms": 0.029, "formation_energy_eV_per_atom": -0.047, "structure_is_from": "the Materials Project"}, {"formula": "Ag", "share_of_atoms": 0.029}], "energy_above_that_mixture_meV_per_atom": 320}, "structure": {"cell": {"a": 7.73, "b": 8.674, "c": 10.632, "alpha": 96.01, "beta": 90.73, "gamma": 106.8}, "sites": [["Ag", "2i", 0.0127, 0.3089, 0.2451], ["C", "2i", 0.084, 0.6941, 0.297], ["C", "2i", 0.1114, 0.8386, 0.5014], ["C", "2i", 0.1159, 0.3975, 0.5532], ["C", "2i", 0.1546, 0.6632, 0.1712], ["C", "2i", 0.1699, 0.8333, 0.3779], ["C", "2i", 0.2033, 0.9682, 0.6028], ["C", "2i", 0.214, 0.4747, 0.0219], ["C", "2i", 0.2279, 0.0609, 0.8156], ["C", "2i", 0.2311, 0.7887, 0.0989], ["C", "2i", 0.2919, 0.5921, 0.944], ["C", "2i", 0.2991, 0.7519, 0.9829], ["C", "2i", 0.3327, 0.1086, 0.5757], ["C", "2i", 0.3557, 0.2048, 0.7961], ["C", "2i", 0.4105, 0.2277, 0.674], ["O", "2i", 0.2812, 0.1787, 0.1506], ["O", "2i", 0.423, 0.3756, 0.2925], ["O", "2i", 0.4867, 0.1467, 0.2786], ["N", "2i", 0.031, 0.2756, 0.4647], ["N", "2i", 0.0572, 0.4222, 0.6699], ["N", "2i", 0.1448, 0.5082, 0.1323], ["N", "2i", 0.1546, 0.9443, 0.7219], ["N", "2i", 0.2675, 0.5042, 0.5199], ["N", "2i", 0.3962, 0.2322, 0.2403], ["H", "2i", 0.1839, 0.0373, 0.9102], ["H", "2i", 0.2058, 0.3484, 0.9971], ["H", "2i", 0.2381, 0.9128, 0.1327], ["H", "2i", 0.2849, 0.9244, 0.3479], ["H", "2i", 0.3222, 0.4666, 0.4405], ["H", "2i", 0.3528, 0.5765, 0.5899], ["H", "2i", 0.3429, 0.5576, 0.8543], ["H", "2i", 0.3723, 0.1252, 0.4795], ["H", "2i", 0.3602, 0.8465, 0.9243], ["H", "2i", 0.4137, 0.295, 0.8752], ["H", "2i", 0.5121, 0.3376, 0.6565]], "relaxed_in": "r²SCAN+rVV10", "before_relaxation": {"source": "a measured one from the Crystallography Open Database", "space_group": "P-1", "cell": {"a": 8.091, "b": 8.98, "c": 10.786, "alpha": 96.8, "beta": 90.4, "gamma": 109.2}, "sites": [["Ag", "2i", 0.0195, 0.3107, 0.2465], ["C", "2i", 0.0878, 0.6906, 0.3], ["C", "2i", 0.1105, 0.8323, 0.503], ["C", "2i", 0.1128, 0.4001, 0.5567], ["C", "2i", 0.1596, 0.6594, 0.1753], ["C", "2i", 0.173, 0.8255, 0.3826], ["C", "2i", 0.1984, 0.9655, 0.6034], ["C", "2i", 0.2112, 0.4783, 0.0239], ["C", "2i", 0.2295, 0.0549, 0.8132], ["C", "2i", 0.2363, 0.7852, 0.1039], ["C", "2i", 0.2895, 0.595, 0.9494], ["C", "2i", 0.302, 0.748, 0.9908], ["C", "2i", 0.3146, 0.1083, 0.578], ["C", "2i", 0.3459, 0.2023, 0.7952], ["C", "2i", 0.3894, 0.2279, 0.6756], ["O", "2i", 0.2834, 0.1732, 0.1574], ["O", "2i", 0.4062, 0.376, 0.2911], ["O", "2i", 0.488, 0.1704, 0.2834], ["N", "2i", 0.0309, 0.2817, 0.4657], ["N", "2i", 0.0534, 0.4254, 0.6703], ["N", "2i", 0.1452, 0.5091, 0.1361], ["N", "2i", 0.1566, 0.9366, 0.7225], ["N", "2i", 0.261, 0.5087, 0.5249], ["N", "2i", 0.3921, 0.2391, 0.2441], ["H", "2i", 0.2002, 0.0375, 0.8947], ["H", "2i", 0.2034, 0.3741, 0.996], ["H", "2i", 0.2422, 0.8889, 0.132], ["H", "2i", 0.2672, 0.9076, 0.3591], ["H", "2i", 0.3019, 0.4954, 0.4526], ["H", "2i", 0.3146, 0.5913, 0.577], ["H", "2i", 0.3326, 0.5697, 0.873], ["H", "2i", 0.3428, 0.1244, 0.4961], ["H", "2i", 0.3552, 0.8282, 0.9423], ["H", "2i", 0.3927, 0.281, 0.8622], ["H", "2i", 0.4684, 0.3247, 0.6597]]}}, "measured": ["Measured at 298 K: a = 8.091 Å, b = 8.980 Å, c = 10.786 Å, α = 96.80°, β = 90.40° and γ = 109.20° (Chi et al., Inorganic Chemistry, 2006; COD 4332999). The relaxed volume is 7.6% smaller. In the measured cell, the relaxed fractional coordinates put every atom but H within 0.21 Å of its measured place, and every H within 0.41 Å. A measured place of H is often rough, above all where it was found with X-rays, which hardly see H and put it too near the atom that it is bonded to."], "notes_on_the_results": {"notes": ["DFT reaches this structure both by itself and after a learned potential has taken the relaxation's first steps. No distortion of lower symmetry was looked for, except any that an order of spins or orbitals brings, so the crystal may be unstable against one.", "Its volume ends 8% smaller than in the measured structure from which it began. The calculation leaves out thermal and zero-point expansion.", "The strongest bonds, judged by their lengths, form separate Ag₂C₂₈N₁₀H₂₂ and NO₃ groups, and the shortest contact between those is O–H at 1.96 Å. Between atoms other than H it is Ag–O at 2.79 Å.", "No moments survive from a start with parallel spins.", "The band gap is direct, at the zone-boundary point k = (0, 0.5, 0). The valence bands are as high at the zone-boundary point k = (0.5, 0, 0), to within 0.01 eV. Here k is in the reciprocal axes of the conventional cell."]}, "run_times": {"relaxation_and_ground_state": ["The learned potential PET-MAD, first guess at the structure, which DFT may not use (70 atoms): 53 s on 4 vCPUs (AMD EPYC).", "r²SCAN+rVV10 single point, 2 runs (70 atoms, 18 k-points, spin-polarised): 11 to 37 s each on 16 vCPUs.", "r²SCAN+rVV10 relaxation, 5 runs (70 atoms): from 30 s (18 k-points, 2 steps) to 1.8 min (18 k-points, 20 steps) on 16 vCPUs (Intel Xeon), summing to 4.7 min.", "r²SCAN+rVV10 single point with band energies, 3 runs (70 atoms, 18 k-points): from 13 s (bands at 30 k-points) to 94 s (bands at 64 k-points) on 16 vCPUs, summing to 2.5 min.", "Together these used 2.2 vCPU-hours."]}}